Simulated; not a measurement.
{"step": "SiF4* → SiF3* + F*", "covered_by": "Cl*, 8 in the cell, or 5.1 a nm²", "face": "IrSi(011)", "about": "Part of a network of reactions for the thermal atomic layer deposition of IrSi on itself. The slab was cut from the crystal at rev-vdW-DF2's lattice (a = 5.556, b = 3.295, c = 6.265 Å), and is 7.4 Å thick, with its lowest 50% of atoms held and Si outermost. In rev-vdW-DF2 it had the lowest surface energy, by only 1 to 3%, of 38 endings of 9 low-index faces that aren't polar, each in its smallest cell, at chemical potentials midway between those of the film's equilibria with its two neighbouring solids. In rev-vdW-DF2's tests of this slab with Cl, CO and an adatom, a finer k-mesh than the energies' moved an energy of adsorption by up to 0.03 eV (1.6%), and more held layers by 0.07 eV (4.1%), where the percentages are of those energies' mean size.", "method": "Plane-wave PAW DFT in our DFT code. rev-vdW-DF2 made the structures and vibrations, from starts that learned potentials proposed, and r²SCAN+rVV10, optB88-vdW and RPBE are single points on those structures. optB88-vdW is close kin to rev-vdW-DF2, so their agreement shows little. RPBE has no dispersion, so it binds large fragments too weakly, to the slab and to each other. A star marks what is adsorbed. Energies are electronic, with no zero-point energy unless they say so. PET-MAD ran with D3 dispersion. The slab is Ir48Si48, with its lowest 48 atoms held, in a cell of 1.57 nm² by 25 Å, with a dipole correction. Its k-mesh is 2×2 shifted for structures and 2×2 shifted for energies, which are extrapolated from a Gaussian smearing of 0.2 eV. Each energy had a search for lower electronic states. rev-vdW-DF2's also tested for a magnet, and the other methods have spin only where it found one. In a bond or a structure the slab's atoms are marked (s) and the layer's (l), and z is from the slab's highest atom under the layer alone. Atoms count as bonded within 1.22 times the sum of their covalent radii plus 0.1 Å, and hollows of different stacking aren't told apart. Wavenumbers are with the slab held still, so by the reduced mass the stretch of a bond to one of its atoms is too low, by up to about half where that atom is much the lighter. The layer is held still too, so the stretch of a heavy atom's bond to one of its light atoms can be several times too low. The layer's copies are spectators, and whatever the equation names is added to them. Every structure has that same count, which stay whole on the slab but are arranged anew, and its energy is taken against the layer alone, as its own search arranged it, which needn't be the lowest way. What is added can squeeze the spectators into the rest of a small cell, which can cost more than on a wide face at this coverage. Only a metal atom that is added, bare or in a complex, may bond to spectators, and not if one of its ligands is their like. Any other bond to one counts as another species, and so as another step. Whether such a layer would form, or last at a process's temperature, isn't tested here. Each reactant and product is at its lowest found, in a cell of its own with the whole layer. But SiF4* was sought by landing the free molecule, so a lower form may lie behind a barrier. A path may pass through such a form, and the values still count from the given one.", "the_layer_alone_in_rev-vdW-DF2": {"copies_by_their_bonds": {"Cl to 1 Si": 8}}, "search": "The learned potential PET-MAD began 18 scans and 40 guesses with the bonds half made, tried tops in 64 further arrangements of the spectators, and refined the lowest. DFT tried 2 of its lowest paths, and a lower one may exist. Moves between sites, of the spectators too, are taken to be faster than the step.", "known_errors": ["Against 15 barriers of small molecules on Ru, Rh, Ir and NiAl, derived from measurements (three are those of functionals that match molecular beams, one of them RPBE), the mean absolute error was 0.41 eV (46% of the mean size) in rev-vdW-DF2, 0.50 (55%) in r²SCAN+rVV10, 0.35 (39%) in optB88-vdW and 0.16 (18%) in RPBE. On average rev-vdW-DF2 put the 7 from the gas 0.56 eV (77%) too low, the 5 splittings on the surface 0.29 eV (31%) too low and the 3 recombinations 0.28 eV (22%) too high. In rev-vdW-DF2, 29 differences between them of over 0.2 eV (0.87 on average) were 58% off, and 86% had the right sign. So rev-vdW-DF2 missed our pass mark (0.2 eV and 25%, with differences under 50% off and 85% right in sign). RPBE met it. Trends between faces are barely tested. No measured case had a halogen, a precursor or a large ligand, or was on Mo or a silicide.", "That check is of clean faces. Among spectators only two values were checked, water's binding among O on Ru and CO's barrier to burning among O on Rh (with 0.44 of a layer, against the measured 0.5), and the mean absolute error was 0.18 eV (20% of the mean size) in rev-vdW-DF2, 0.33 (37%) in r²SCAN+rVV10, 0.18 (21%) in optB88-vdW and 0.27 (30%) in RPBE. These are too few for a pass.", "A lower arrangement may exist. A fragment that is no step's reactant has seldom had such a start.", "Of 161 random states and tops on covered faces, a search twice as long from another seed found one lower by over 0.1 eV for 29 (18%), by 1.12 eV at most, and only a higher one for 25. It found one for 1 of the 2 that had none.", "In 14 random cases with no spin in the narrower cells, VASP's r²SCAN+rVV10 gave the saddles' heights over their two ends within 0.008 eV of this program's on average (1.0% of their mean size), and 0.04 eV at worst."], "outcome": "The top is a saddle that was converged on DFT's forces, with a negative curvature along its mode. DFT relaxations from its two sides gave the structures before and after it. Those could stop at 0.05 eV/Å, so either may be a shelf and no true minimum.", "top_above_the_reactants_eV": {"covered": {"rev-vdW-DF2": 1.37, "r²SCAN+rVV10": 1.32, "optB88-vdW": 1.45, "RPBE": 2.2, "range": "0.88 eV, 56% of their mean size (0.13 eV without RPBE)"}, "clean": {"rev-vdW-DF2": 0.59, "r²SCAN+rVV10": 0.52, "optB88-vdW": 0.65, "RPBE": 0.91}}, "top_above_the_free_molecule_eV": {"covered": {"rev-vdW-DF2": 1.18, "r²SCAN+rVV10": 1.02, "optB88-vdW": 1.14, "RPBE": 2.48, "range": "1.46 eV, 100% of their mean size (0.16 eV without RPBE)", "signs": "agree"}, "clean": {"rev-vdW-DF2": 0.35, "r²SCAN+rVV10": 0.19, "optB88-vdW": 0.33, "RPBE": 1.02}}, "top_above_the_products_eV": {"covered": {"rev-vdW-DF2": 1.3, "r²SCAN+rVV10": 1.35, "optB88-vdW": 1.33, "RPBE": 1.22, "range": "0.13 eV, 10% of their mean size (0.05 eV without RPBE)"}, "clean": {"rev-vdW-DF2": 1.9, "r²SCAN+rVV10": 2.03, "optB88-vdW": 1.89, "RPBE": 1.91}}, "reaction_energy_eV": {"covered": {"rev-vdW-DF2": 0.06, "r²SCAN+rVV10": -0.03, "optB88-vdW": 0.12, "RPBE": 0.98, "range": "1.01 eV, 339% of their mean size (0.15 eV without RPBE)", "signs": "too near zero to tell"}, "clean": {"rev-vdW-DF2": -1.31, "r²SCAN+rVV10": -1.52, "optB88-vdW": -1.25, "RPBE": -0.99}}, "rise_of_the_top_from_the_clean_face_eV": {"rev-vdW-DF2": 0.83, "r²SCAN+rVV10": 0.83, "optB88-vdW": 0.81, "RPBE": 1.47, "range": "0.66 eV, 67% of their mean size (0.02 eV without RPBE)", "signs": "agree"}, "rates": {"about": "By transition-state theory, at kT/h over the highest in free energy of the top and the two sides, with no tunnelling, diffusion or count of equivalent paths. Where two fragments meet, a constant is per site, and is to be multiplied by both coverages. The adsorbate's atoms vibrate harmonically on a rigid slab, with imaginary modes and those under 50 cm⁻¹ raised to that, which understates the entropy of what is loosely bound. They leave out the layer's own vibrations and the entropy of its arrangements.", "°C": [200, 300, 400], "forward": {"rev-vdW-DF2_zero_point_change_to_the_top_eV": -0.02, "rev-vdW-DF2_prefactor_over_the_top_at_300_°C_per_s": "1.4e+11", "log10_rate_constant_per_s": {"rev-vdW-DF2": [-3.2, -0.7, 1.1], "r²SCAN+rVV10": [-2.6, -0.2, 1.5], "optB88-vdW": [-4.0, -1.4, 0.5], "RPBE": [-12.1, -8.0, -5.2], "range": [9.5, 7.8, 6.7], "range_without_RPBE": [1.4, 1.2, 1.0]}}, "backward": {"rev-vdW-DF2_zero_point_change_to_the_top_eV": -0.01, "rev-vdW-DF2_prefactor_over_the_top_at_300_°C_per_s": "5.6e+12", "log10_rate_constant_per_s": {"rev-vdW-DF2": [-1.1, 1.4, 3.1], "r²SCAN+rVV10": [-1.6, 1.0, 2.7], "optB88-vdW": [-1.3, 1.1, 2.9], "RPBE": [-0.2, 2.1, 3.7], "range": [1.4, 1.1, 1.0], "range_without_RPBE": [0.5, 0.4, 0.4]}}, "from_the_gas": {"about": "Of an ideal gas that is trapped at every collision, and then either leaves or takes this step, on 15 sites a nm². It assumes a free way to where the path begins, which may be a ready hole in the layer, so the real chance may be orders of magnitude lower.", "collisions_per_site_and_s_at_10_Pa": [7900.0, 7200.0, 6600.0], "log10_chance_per_collision_if_the_way_in_is_free": {"rev-vdW-DF2": [-16.8, -14.4, -12.7], "r²SCAN+rVV10": [-15.1, -13.0, -11.5], "optB88-vdW": [-16.4, -14.1, -12.5], "RPBE": [-30.7, -25.9, -22.5], "range": [15.6, 12.9, 11.0], "range_without_RPBE": [1.7, 1.4, 1.2]}}}, "in_rev-vdW-DF2": {"apart": {"SiF4*": "it lies clear of the slab", "F*": "F to 1 Si", "SiF3*": "Si to 1 Ir"}, "along_the_path": {"before": {"eV_against_the_top_on_the_structures_mesh": -0.75, "parting_F1–Si2_Å": 1.58, "bonded": "no bond to the slab"}, "top": {"eV_against_the_top_on_the_structures_mesh": 0.0, "parting_F1–Si2_Å": 1.75, "bonded": "F to 1 Si"}, "after": {"eV_against_the_top_on_the_structures_mesh": -1.07, "parting_F1–Si2_Å": 2.9, "bonded": "F to 1 Si; Si to 1 Ir"}}, "at_the_top": {"bonds_to_the_slab_Å": {"F1–Si(s)": [1.91]}, "own_bonds_Å": {"F1–Si2": 1.75, "Si2–F3": 1.58, "Si2–F4": 1.59, "Si2–F5": 1.59}, "bader_charge_e": -0.3, "bader_charges_e": {"F1": -0.9, "Si2": 3.14, "F3": -0.83, "F4": -0.86, "F5": -0.85}, "work_function_eV": {"the_layer_alone": 6.01, "with_it": 6.01}, "wavenumbers_cm-1": "132i 66 75 107 130 158 235 282 313 336 421 497 780 900 926", "to_the_nearest_spectators_Å": ["Si2–Cl(l) 3.03", "F1–Cl(l) 3.10", "F5–Cl(l) 3.11"], "structure_Å": "F1 0.00 0.00 1.67; Si2 1.13 -1.28 2.05; F3 0.79 -1.21 3.59; F4 1.49 -2.82 1.86; F5 2.46 -0.45 1.80; Si(s) -0.11 0.39 -0.20; Cl(l) -1.50 -2.79 2.07; Cl(l) -1.09 2.86 1.17; Cl(l) 4.77 -2.51 2.07"}}, "notes": ["In RPBE the reactant lies above the free molecule at this structure, so barriers and rates from that state mean little there."], "run_times": ["a search for a fragment's layers with the learned potential PET-MAD (120 atoms): 4,595 s on 16 vCPUs (AMD EPYC).", "anneals by molecular dynamics, and relaxations with a learned potential, and not DFT (104 atoms): 105 s on one shared H100.", "relaxations with a learned potential, and not DFT (104 atoms): 1 s on one shared H100.", "rev-vdW-DF2 relaxation of a slab in our DFT code, 3 runs (104 atoms): 134 to 168 s each on 16 vCPUs (AMD EPYC).", "rev-vdW-DF2 single point on a slab in our DFT code, with a search for lower electronic states, 4 runs (104 to 109 atoms): 36 to 343 s each on 16 vCPUs (AMD EPYC).", "a search for a fragment's poses with the learned potential PET-MAD (101 atoms): 433 s on 16 vCPUs (AMD EPYC).", "a search for a step's saddles with the learned potential PET-MAD, 2 runs (101 to 109 atoms): 1,298 to 2,864 s each on 16 vCPUs (AMD EPYC).", "a search for a fragment's poses among spectators with the learned potential PET-MAD (109 atoms): 332 s on 16 vCPUs (AMD EPYC).", "rev-vdW-DF2 search for a saddle and its ends in our DFT code, with the learned potential PET-MAD choosing the steps (109 atoms): 893 s on 16 vCPUs (AMD EPYC).", "r²SCAN+rVV10 single point on a slab in our DFT code, with a search for lower electronic states, 2 runs (104 to 109 atoms): 160 to 176 s each on 16 vCPUs (AMD EPYC).", "optB88-vdW single point on a slab in our DFT code, with a search for lower electronic states, 2 runs (104 to 109 atoms): 38 to 69 s each on 16 vCPUs (AMD EPYC, Intel Xeon).", "RPBE single point on a slab in our DFT code, with a search for lower electronic states, 2 runs (104 to 109 atoms): 37 to 99 s each on 16 vCPUs (AMD EPYC, Intel Xeon).", "rev-vdW-DF2 force constants of an adsorbate by finite differences in our DFT code (109 atoms): 874 s on 16 vCPUs (AMD EPYC)."]}